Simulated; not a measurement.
{"formula": "BaHfOS2", "space_group": "P4/mmm", "property": "electric field gradients and quadrupole couplings", "method": {"name": "r²SCAN", "program": "dft", "known_error": "In our tests on 74 crystals, 83 quadrupole couplings of various elements lay typically 10% from the measured ones, and within 25% four times in five, though small ones can be far off."}, "notes": ["The gradients are for atoms at rest. Vzz is the tensor's principal value of largest size. A coupling is the size of eQVzz/h, for the isotope's tabulated quadrupole moment Q (Stone, IAEA, INDC(NDS)-0833, 2021).", "Spin–orbit coupling is left out, which can move the gradients at and beside Hf. In our tests it moved some heavy elements' by next to nothing, and Bi's in Bi₂Se₃ by over half.", "The remaining notes are on the crystal's structure and ground state.", "The gap in r²SCAN is typically 20 to 30% too narrow, by our tests."], "structure": {"cell": {"a": 5.128, "c": 4.062}, "sites": [["Ba", "1a", 0, 0, 0], ["Hf", "1d", 0.5, 0.5, 0.5], ["O", "1c", 0.5, 0.5, 0], ["S", "2e", 0, 0.5, 0.5]], "relaxed_in": "r²SCAN", "starting_structure": "a calculated one from the Alexandria database"}, "values": {"sites": {"Ba": {"Vzz_1e21_V_per_m2": 3.19, "asymmetry": 0.0, "isotope": "137Ba", "quadrupole_coupling_size_MHz": 18.2, "highest_NQR_line_MHz": 9.09}, "Hf": {"Vzz_1e21_V_per_m2": -60.6, "asymmetry": 0.0, "isotope": "177Hf", "quadrupole_coupling_size_MHz": 4942, "highest_NQR_line_MHz": 1059}, "O": {"Vzz_1e21_V_per_m2": -1.97, "asymmetry": 0.0, "Vzz_axis": "along c (towards a neighbouring Hf)", "isotope": "17O", "quadrupole_coupling_size_MHz": 1.22, "highest_NQR_line_MHz": 0.366}, "S": {"Vzz_1e21_V_per_m2": -4.79, "asymmetry": 0.41, "isotope": "33S", "quadrupole_coupling_size_MHz": 8.04, "highest_NQR_line_MHz": 4.13}}}, "ground_state": {"method": "r²SCAN", "program": "dft", "energy_above_hull_meV_per_atom": 89, "magnetic_order": "none"}, "notes_on_the_results": {"notes": ["By Löwdin's projections, O's p orbital along the axis of Vzz holds 1.68 electrons, and the two across it 1.65 each on average. These counts move charge from anions to cations, so they compare only between sites with like neighbours, and to about 0.03 electron. In our tests an imbalance of under 0.2 electron followed the gradient poorly."]}, "run_times": {"this_property": ["r²SCAN single point with electric field gradients (5 atoms, 350 k-points): 8 s on 4 vCPUs (AMD EPYC).", "r²SCAN single point (5 atoms, 350 k-points): 6 s on 4 vCPUs (AMD EPYC).", "Together these used 56 vCPU-seconds."]}}